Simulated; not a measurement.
{"formula": "Pd4Au3Bi", "space_group": "I4/mmm", "property": "plasma frequency and Fermi velocity", "method": {"name": "r²SCAN", "program": "The DFT code and BoltzTraP2 26.3.1", "known_error": "In our tests on 28 metals, its plasma frequencies missed the measured ones by 13% in the median and were mostly too high, most of all in the magnets Fe and FeSn, at 1.7 and 2.6 times the measured."}, "notes": ["BoltzTraP2 interpolated the bands from 153 irreducible k-points. The sums over the Fermi surface are at 300 K, without spin–orbit coupling. The plasma frequency is Drude's, unscreened. All electrons are taken to have one mean free path λ, which isn't calculated. Correlations that make electrons heavier are left out."], "caution": "The crystal's structure or ground state is in some doubt; see the notes after the results.", "values": {"plasma_frequency_eV": 5.06, "rms_fermi_velocity_1e5_m_per_s": 6.72, "resistivity_times_mean_free_path_1e-16_ohm_m2": 13.4, "lowest_plasma_frequency_eV": 4.28, "highest_plasma_frequency_eV": 5.41, "resistivity_times_mean_free_path_along_best_axis_1e-16_ohm_m2": 11.8, "resistivity_times_mean_free_path_along_worst_axis_1e-16_ohm_m2": 18.1}, "structure": {"cell": {"a": 4.806, "c": 11.886}, "sites": [["Pd", "8g", 0, 0.5, 0.1257], ["Au", "2a", 0, 0, 0], ["Au", "4e", 0, 0, 0.243], ["Bi", "2b", 0, 0, 0.5]], "relaxed_in": "r²SCAN", "starting_structure": "a calculated one from the Alexandria database"}, "ground_state": {"method": "r²SCAN", "program": "dft", "energy_above_hull_meV_per_atom": 15, "magnetic_order": "none"}, "notes_on_the_results": {"notes": ["The plasma frequency is 5.41 eV in the ab plane and 4.28 along c, with a root mean square of 5.06. On their own k-mesh, these sums have 0.37 states per eV and atom at the Fermi level.", "The resistivity times λ is 11.8 × 10⁻¹⁶ Ω m² in the ab plane and 18.1 along c, with a harmonic mean of 13.4.", "The remaining notes are on the crystal's structure and ground state.", "The crystal's relaxation moved far from the starting structure."]}, "run_times": {"this_property": ["r²SCAN single point with band energies, 2 runs (8 atoms, 400 k-points): 17 s (bands at 60 k-points) and 25 s (bands at 153 k-points) on 4 vCPUs (AMD EPYC).", "r²SCAN single point with band energies (8 atoms, 400 k-points, bands at 320 k-points): 13 s on 16 vCPUs (AMD EPYC).", "BoltzTraP2, band interpolation and Boltzmann transport, 2 runs (8 atoms, 6 bands): 10 s (153 irreducible k-points) and 12 s (60 irreducible k-points) on 4 vCPUs (AMD EPYC).", "Together these used 7.7 vCPU-minutes."]}}